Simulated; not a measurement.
{"formula": "Mg6AgZn2", "space_group": "P-3m1", "property": "electric field gradients and quadrupole couplings", "method": {"name": "r²SCAN", "program": "dft", "known_error": "In our tests on 74 crystals, 83 quadrupole couplings of various elements lay typically 10% from the measured ones, and within 25% four times in five, though small ones can be far off."}, "notes": ["The gradients are for atoms at rest. Vzz is the tensor's principal value of largest size. A coupling is the size of eQVzz/h, for the isotope's tabulated quadrupole moment Q (Stone, IAEA, INDC(NDS)-0833, 2021). A site's number counts its element's sites in the structure's order."], "caution": "Some of these results are doubtful; see the notes after them.", "values": {"sites": {"Mg1": {"Vzz_1e21_V_per_m2": -0.22, "asymmetry": 0.0, "isotope": "25Mg", "quadrupole_coupling_size_MHz": 1.05, "highest_NQR_line_MHz": 0.315}, "Mg2": {"Vzz_1e21_V_per_m2": 0.25, "asymmetry": 0.0, "isotope": "25Mg", "quadrupole_coupling_size_MHz": 1.22, "highest_NQR_line_MHz": 0.366}, "Mg3": {"Vzz_1e21_V_per_m2": -0.3, "asymmetry": 0.0, "isotope": "25Mg", "quadrupole_coupling_size_MHz": 1.43, "highest_NQR_line_MHz": 0.428}, "Ag": {"Vzz_1e21_V_per_m2": 1.17, "asymmetry": 0.0}, "Zn": {"Vzz_1e21_V_per_m2": 0.1, "asymmetry": 0.0, "Vzz_axis": "along c (towards a neighbouring Mg)", "isotope": "67Zn", "quadrupole_coupling_size_MHz": 0.298, "highest_NQR_line_MHz": 0.09}}}, "structure": {"cell": {"a": 4.764, "c": 8.724}, "sites": [["Mg", "2c", 0, 0, 0.3143], ["Mg", "2d", "1/3", "2/3", 0.0986], ["Mg", "2d", "1/3", "2/3", 0.4485], ["Ag", "1a", 0, 0, 0], ["Zn", "2d", "1/3", "2/3", 0.7689]], "relaxed_in": "r²SCAN", "starting_structure": "a calculated one from the Alexandria database"}, "ground_state": {"method": "r²SCAN", "program": "dft", "energy_above_hull_meV_per_atom": 66, "magnetic_order": "none"}, "notes_on_the_results": {"notes": ["At Zn, a coarser mesh of k-points changes the gradient by 34%.", "At Mg1, Mg2, Mg3 and Ag, a coarser mesh of k-points may change the gradient by up to a quarter, or by 0.04 × 10²¹ V/m² where it is small."]}, "run_times": {"this_property": ["r²SCAN single point with electric field gradients, 2 runs (9 atoms): 9 s (1,536 k-points) and 16 s (2,890 k-points) on 16 vCPUs (AMD EPYC)."]}}